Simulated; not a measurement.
{"formula": "Ag2Br3Cl", "space_group": "Pm", "property": "relaxed structure and formation energy", "method": {"name": "r²SCAN+rVV10", "program": "dft", "known_error": "On layered crystals in our tests, it missed measured formation enthalpies by 0.08 eV per atom and volumes by 1.9% on average. Its competing phases and elements may have used any of our builds. Put on one zero, their energies agreed within 0.13 meV per atom in nine of ten, but about one magnetic run in fifty ended in another state."}, "notes": ["A learned potential took the relaxation's first steps, and DFT finished it. No distortion of lower symmetry was looked for, except any that an order of spins or orbitals brings, so the crystal may be unstable against one.", "The hull is built from a list of measured and predicted phases of these elements, in the same method. Most of those were relaxed by a learned potential and then loosely by DFT, which in a few left the potential's cell as it was.", "In our tests the cohesive energies of 22 transition metals missed by 0.4 eV per atom on average, and a compound carries its elements' errors in proportion.", "The states at the Fermi level are averaged over about 0.1 eV.", "A label such as Ag1 counts that element's sites, in the structure's order.", "The formation energy is relative to fcc Ag, solid Br₂ and Cl₂ molecules.", "Our list of phases has no other structure of this formula, so none was compared.", "Without a U, r²SCAN+rVV10 can turn an insulating oxide or halide with moments into a metal.", "r²SCAN+rVV10 can give a metal moments that are too large, or that the real one lacks, and can choose the wrong order."], "structure": {"cell": {"a": 6.873, "b": 3.698, "c": 6.961, "beta": 116.49}, "sites": [["Ag", "1a", 0, 0, 0], ["Ag", "1b", 0.4908, 0.5, 0.4954], ["Br", "1a", 0.2324, 0, 0.5074], ["Br", "1a", 0.753, 0, 0.4914], ["Br", "1b", 0.7351, 0.5, 1.0018], ["Cl", "1b", 0.246, 0.5, 0.0053]], "relaxed_in": "r²SCAN+rVV10", "before_relaxation": {"source": "a calculated one from the Open Quantum Materials Database", "space_group": "Pm", "cell": {"a": 6.855, "b": 3.759, "c": 7.777, "beta": 114.42}, "sites": [["Ag", "1a", 0, 0, 0], ["Ag", "1b", 0.4924, 0.5, 0.5], ["Br", "1a", 0.2256, 0, 0.4921], ["Br", "1a", 0.7587, 0, 0.5065], ["Br", "1b", 0.7319, 0.5, 0.9924], ["Cl", "1b", 0.245, 0.5, 0.0088]]}}, "values": {"formation_energy_eV_per_atom": -0.366, "energy_above_hull_meV_per_atom": 21, "cohesive_energy_eV_per_atom": 2.38, "band_gap_eV": 0.0, "states_at_fermi_level_per_eV_per_atom": 0.47, "unenhanced_sommerfeld_coefficient_mJ_per_K2_per_mol_of_atoms": 1.12, "density_g_per_cm3": 5.15, "volume_Å3_per_atom": 26.39, "magnetic_order": "antiferromagnetic", "kind_of_order_is_decided_in_this_method": true, "net_moment_μB_per_formula_unit": 0.0, "dimensions_of_bonding": 2, "is_polar": true, "nearest_neighbours_Å": {"Ag–Cl": 2.49, "Ag–Br": 2.59}, "neighbours": {"Ag1": "2 Cl at 2.49 Å and 4 Br (2 at 2.60, 1 at 3.16 and 1 at 3.17 Å) [AgCl₂Br₄ octahedron, uneven bonds, angles 87 to 96°]", "Ag2": "5 Br (4 at 2.59 and 1 at 3.16 Å) and 1 Cl at 3.06 Å [AgBr₅Cl octahedron, uneven bonds]", "Br1": "3 Ag (2 at 2.59 and 1 at 3.16 Å, the nearest two 91° apart)", "Br2": "3 Ag (2 at 2.59 and 1 at 3.17 Å, the nearest two 91° apart)", "Br3": "3 Ag (2 at 2.60 and 1 at 3.16 Å, the nearest two 91° apart)", "Cl": "3 Ag (2 at 2.49 and 1 at 3.06 Å, the nearest two 96° apart)"}, "shortest_distances_of_other_pairs_Å": {"Ag–Ag": 3.7}, "lowest_mixture_of_other_formulas": [{"formula": "Ag3Br2Cl2", "space_group": "P-1", "share_of_atoms": 0.583, "formation_energy_eV_per_atom": -0.531, "structure_is_from": "OQMD"}, {"formula": "Br2", "share_of_atoms": 0.222}, {"formula": "Ag3Br4", "space_group": "C2/m", "share_of_atoms": 0.194, "formation_energy_eV_per_atom": -0.397, "structure_is_by_analogy": true}], "energy_above_that_mixture_meV_per_atom": 21}, "notes_on_the_results": {"notes": ["Through its 4 Br and 2 Cl, Ag1 shares edges with 6 Ag. Through its 5 Br and 1 Cl, Ag2 shares edges with 6 Ag.", "The strongest bonds, judged by their lengths, form layers, and the shortest contact between those is Br–Br at 3.25 Å."]}, "run_times": {"relaxation_and_ground_state": ["The learned potential PET-MAD, first guess at the structure, which DFT may not use (6 atoms): 18 s on 4 vCPUs (AMD EPYC).", "r²SCAN+rVV10 single point, 11 runs (6 atoms): from 6 s (140 k-points, light settings) to 25 s (96 k-points, spin-polarised, light settings) on 4 vCPUs, summing to 2.1 min.", "r²SCAN+rVV10 single point, 9 runs (12 atoms, spin-polarised, light settings): from 7 s to 15 s (both of those: 60 k-points) on 16 vCPUs, summing to 92 s.", "r²SCAN+rVV10 relaxation, 4 runs: from 26 s to 44 s (both of those: 6 atoms, 240 k-points, spin-polarised, 8 steps) on 16 vCPUs, summing to 2.2 min.", "r²SCAN+rVV10 single point with band energies (12 atoms, 270 k-points, bands at 218 k-points, spin-polarised): 79 s on 16 vCPUs (Intel Xeon).", "Together these used 90 vCPU-minutes."]}}